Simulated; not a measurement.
{"conductor": "MoSi2 (C11b)", "grain_boundary": "asymmetric 47° boundary (-3 7 -6)/(-3 1 -6)", "series": ["Asymmetric high-angle grain boundaries in MoSi2 (C11b)"], "method_of_the_energies": "Plane-wave PAW DFT in our DFT code, at 0 K, without vibrations or spin–orbit coupling. The periodic cell has 246 atoms, and two boundaries about 17 Å apart, which an inversion makes alike. r²SCAN relaxed its atoms (to 0.015 eV/Å, on a coarser mesh, and without the program's test for saddles) and its third vector. The energies are single points on a mesh of 20 k-points in the whole zone, in a single layer along the normal, with a Gaussian smearing of 0.15 eV extrapolated to none, and with the search for lower electronic states on. Those in PBEsol and RPBE are on r²SCAN's structures, scaled evenly to each method's own bulk volume. The plane waves fade out smoothly around 450 eV in r²SCAN, 450 eV in PBEsol and 450 eV in RPBE. The boundary's energy is the excess over the perfect crystal, strained as each grain is, on the same k-points in the plane, so that much of their error cancels.", "method_of_the_resistance": "Landauer transmission at zero bias between two semi-infinite perfect crystals, from plane-wave PAW DFT in our DFT code, in r²SCAN, PBEsol and LAK (the meta-GGA of Lebeda, Aschebrock and Kümmel), all on one structure. The junction's potential comes from a slab of 423 atoms, with about 20 Å or more of each crystal, k-points that span 38 Å or more, a Gaussian smearing of 0.1 eV and no search for lower electronic states. Each crystal's potential comes from a bulk run of its own. The plane waves fade out smoothly around 450 eV in r²SCAN, 300 eV in PBEsol and 570 eV in LAK. The conductance per area, G, is averaged over the electrons' energies at 300 K, with the atoms at rest, and is summed over 130 inequivalent k-points in r²SCAN, on a fixed mesh of 16×16. With G₁ and G₂ the perfect crystals' ballistic conductances, the specific resistance is 1/G − (1/G₁ + 1/G₂)/2, a formula that takes the arriving electrons' directions to be randomised. 1 fΩ m² is 10⁻¹⁵ Ω m². The junction is one boundary of the periodic cell, cut midway to the next on each side, and not relaxed again. The program's second, refined self-consistent run was left out.", "structure_found_by": "Learned potentials only proposed the structures. 4 independent searches, and one more from their best, made 10,379 trials on the learned PET-MAD-XS, many with annealing, that varied the grains' slide and the boundary's number of atoms, and exchanged unlike atoms, at the crystal's own composition. The learned PET-MAD ranked the best, and another learned potential annealed the lowest again. r²SCAN relaxed 22 candidates, and this is the lowest that ended soundly, as the relaxation's mesh ranked them. No larger repeat was tried, and the search kept the boundary to a layer about 10 Å thick.", "tests": "These tests began from our usual meshes, which have a single layer of k-points along the normal. We tested one randomly drawn high-angle boundary in each of nine conductors, in r²SCAN. Grains about 1.7 times as thick changed the energy by at most 3%. Outside MoSi2, they changed the resistance by 4% in Cu and by under 2% in the rest. In six, 18 Å of each crystal in place of 11, and a finer sum over k-points, each changed the resistance by under 1%. MoSi2's changed by 7% with a longer slab and by 2% with a finer sum. Searches twice as long, from other seeds, changed the energy by at most 1.9% for eight boundaries in elemental metals and eight in compounds, but two of their resistances by 5 and 9%. For one boundary each in CoAl, RhAl, IrAl, NiSi and NiSi2, 22 Å of each crystal in place of 15 changed the resistance by at most 0.4%, though a crystal's potential had strayed by up to 0.5 eV. On 15 ordered grain boundaries in 11 conductors, 25 Å of each crystal in the slab changed the resistance by at most 0.5%. As a second code, SIESTA with TBtrans repeated 21 of our smaller general boundaries and faults in PBEsol, on the same structures and by the same formula. Of those, 9 had guests, and all were drawn at random. Our DFT code's whole resistance differed from SIESTA's by a median 0.9%, and by at most 19%.", "lab_check": "We found no usable measurement of the resistance of a boundary or fault in such a compound. On elemental metals' clean boundaries this method missed its lab check, as in earlier studies, since real polycrystals resisted up to several times as much. These energies haven't been compared with measurements.", "geometry": {"chosen": "At random, from the boundaries with unlike planes on the two sides that fit a small periodic cell, are turned by over 15° and lie over 10° from a symmetric one. It stands for a general boundary, but isn't a draw from a real film's.", "lower grain": {"plane": "(-3 7 -6)", "along_x": "[-2 0 1]"}, "upper grain": {"plane": "(-3 1 -6)", "along_x": "[-2 0 1]"}, "disorientation_deg": 47, "that_smallest_equivalent_rotation's_axis_from_the_boundary's_normal_deg": 90, "largest_strain_of_either_grain_in_the_plane_percent": 0.08, "r²SCAN_lattice_constants_A": [3.202, 3.202, 7.818]}, "doubts": ["Some of these results are doubtful; see the notes after them."], "energy_J_m2": {"r²SCAN": 2.25, "PBEsol": 2.24, "RPBE": 2.01}, "resistance": {"r²SCAN": {"specific_resistance_fOhm_m2": 32.3, "conductance_per_fOhm_m2": 0.02495, "perfect_crystal's_ballistic_conductance_per_fOhm_m2": {"lower grain": 0.123, "upper grain": 0.134}, "percent_of_channels_reflected": {"lower grain": 79.7, "upper grain": 81.4}, "percent_that_must_reflect_for_want_of_a_channel_at_the_same_wavevector_of_this_cell": {"lower grain": 16.0, "upper grain": 23.0}, "change_in_the_resistance_on_every_other_k_point_percent": 1.1}, "PBEsol": {"specific_resistance_fOhm_m2": 26.6, "conductance_per_fOhm_m2": 0.0298, "perfect_crystal's_ballistic_conductance_per_fOhm_m2": {"lower grain": 0.135, "upper grain": 0.152}, "percent_of_channels_reflected": {"lower grain": 78.0, "upper grain": 80.3}, "percent_that_must_reflect_for_want_of_a_channel_at_the_same_wavevector_of_this_cell": {"lower grain": 12.0, "upper grain": 21.0}, "change_in_the_resistance_on_every_other_k_point_percent": -4.6}, "LAK": {"specific_resistance_fOhm_m2": 38.8, "conductance_per_fOhm_m2": 0.02104, "perfect_crystal's_ballistic_conductance_per_fOhm_m2": {"lower grain": 0.111, "upper grain": 0.119}, "percent_of_channels_reflected": {"lower grain": 81.0, "upper grain": 82.4}, "percent_that_must_reflect_for_want_of_a_channel_at_the_same_wavevector_of_this_cell": {"lower grain": 21.0, "upper grain": 26.0}, "change_in_the_resistance_on_every_other_k_point_percent": 1.6}}, "its_range_across_methods_as_percent_of_their_mean": 37.7, "resistivity_that_one_such_boundary_across_a_line_every_10_nm_would_add_uOhm_cm": {"r²SCAN": 323, "PBEsol": 266, "LAK": 388}, "resistance_over_that_of_a_wall_that_scatters_every_electron_at_random": {"r²SCAN": 4.1, "PBEsol": 3.8, "LAK": 4.5}, "copper_by_the_same_methods": {"of": "the mean of six asymmetric high-angle grain boundaries", "specific_resistance_fOhm_m2": {"r²SCAN": 0.185, "PBEsol": 0.184, "LAK": 0.19}, "this_one's_over_that": {"r²SCAN": 170, "PBEsol": 140, "LAK": 200}}, "another_form_of_this_boundary": {"about": "In r²SCAN, the highest form on which one of the searches ended, as the relaxation's mesh ranked them.", "energy_J_m2": 2.32, "specific_resistance_fOhm_m2": 21.8}, "the_boundary": {"about": "In r²SCAN, against the perfect crystal with as many atoms. An atom is disturbed if its dozen or so nearest neighbours lie, as a root mean square, over 0.26 Å from their places on either side, where one of the wrong element counts as missing.", "repeat's_area_A2": 100.2, "excess_volume_A3_per_A2": 0.38, "disturbed_atoms_per_nm2": 41.9, "thickness_of_their_layer_A": 6.3, "change_in_pairs_within_2.92_A_per_nm2": {"Si–Si": -8.0, "Si–Mo": -19.0, "Mo–Mo": 0.0}, "shortest_distances_A": {"Si–Si": {"here": 2.32, "in_the_bulk": 2.58}, "Si–Mo": {"here": 2.41, "in_the_bulk": 2.6}, "Mo–Mo": {"here": 3.01, "in_the_bulk": 3.2}}, "roomiest_hole's_distance_to_its_atoms_A": {"here": 2.2, "in_the_bulk": 1.73}}, "structure": {"repeat_in_the_plane_A": [[10.1059, 0.0, 0.0], [-2.0383, 9.9152, 0.0]], "lower_crystal": {"fills_the_heights_below_A": 0.0, "vectors_A": [[-10.1059, 0.0, 0.0], [2.0383, -9.9152, 0.0], [-2.0136, -4.0276, 0.4001]], "atoms_A": [["Mo", -2.019, -0.154, 1.0], ["Si", 0.01, 1.3, 0.195], ["Si", 2.004, 2.728, -0.595]]}, "atoms_between_A": [["Si", 0.008, 1.295, 0.195], ["Mo", 2.007, 7.906, 0.201], ["Si", 6.044, 4.589, 0.203], ["Si", 6.059, 7.187, 0.588], ["Mo", -0.005, 3.869, 0.6], ["Si", 4.032, 0.558, 0.61], ["Mo", 6.045, 9.758, 0.993], ["Si", -0.021, 6.45, 1.002], ["Si", 4.049, 3.156, 1.002], ["Mo", 4.029, 5.736, 1.396], ["Si", 0.0, 9.046, 1.402], ["Si", 8.069, 2.419, 1.407], ["Si", 8.088, 5.021, 1.795], ["Si", 4.005, 8.305, 1.801], ["Mo", 2.022, 1.702, 1.803], ["Mo", 8.07, 7.601, 2.189], ["Si", 6.07, 0.988, 2.205], ["Si", 2.004, 4.27, 2.219], ["Mo", 6.054, 3.558, 2.588], ["Si", 2.018, 6.869, 2.6], ["Si", -0.003, 0.254, 2.614], ["Si", 6.05, 6.136, 3.002], ["Si", 0.011, 2.837, 3.002], ["Mo", 2.011, 9.452, 3.015], ["Si", 6.039, 8.747, 3.353], ["Mo", 0.001, 5.416, 3.37], ["Si", 4.031, 2.102, 3.414], ["Si", 4.028, 4.699, 3.779], ["Mo", 8.072, 1.391, 3.78], ["Si", -0.011, 7.998, 3.799], ["Si", 8.085, 3.958, 4.187], ["Mo", 4.016, 7.274, 4.208], ["Si", 2.031, 0.666, 4.224], ["Si", 8.077, 6.574, 4.598], ["Mo", 2.028, 3.227, 4.615], ["Si", 4.012, 9.843, 4.655], ["Mo", 8.053, 9.137, 4.964], ["Si", 6.074, 2.555, 5.019], ["Si", 1.989, 5.844, 5.061], ["Mo", 6.065, 5.139, 5.301], ["Si", -0.008, 1.748, 5.396], ["Si", 1.976, 8.397, 5.461], ["Si", 6.038, 7.773, 5.674], ["Si", 0.032, 4.395, 5.728], ["Mo", 3.998, 1.063, 5.844], ["Mo", -0.064, 6.916, 6.108], ["Si", 8.101, 0.333, 6.166], ["Si", 4.074, 3.703, 6.183], ["Mo", 8.16, 2.852, 6.552], ["Si", 4.0, 6.165, 6.555], ["Si", -0.176, 9.417, 6.644], ["Si", 8.083, 5.438, 6.864], ["Mo", 4.074, 8.846, 7.028], ["Si", 2.103, 2.21, 7.198], ["Mo", 2.027, 4.769, 7.381], ["Si", 6.075, 1.638, 7.417], ["Si", 6.127, 6.509, 7.692], ["Si", 0.074, 3.363, 7.865], ["Si", 4.172, 0.087, 8.124], ["Mo", 8.231, 7.916, 8.313], ["Si", 0.192, 6.228, 8.495], ["Si", 6.17, 9.45, 8.495], ["Mo", 4.141, 2.833, 8.502], ["Si", 2.233, 7.683, 9.054], ["Mo", 0.017, 1.188, 9.108], ["Si", 6.034, 4.337, 9.144], ["Si", 8.12, 2.956, 9.154], ["Mo", 4.161, 6.145, 9.163], ["Si", 0.004, 9.439, 9.213], ["Si", 2.091, 2.661, 9.918], ["Si", 8.176, 5.879, 9.925], ["Si", 6.138, 7.53, 9.985], ["Mo", 4.121, 9.238, 10.017], ["Mo", 0.078, 4.284, 10.092], ["Si", 4.201, 1.045, 10.232], ["Si", 2.101, 5.658, 10.679], ["Si", 8.112, 0.824, 10.695], ["Mo", 0.085, 7.393, 10.727], ["Si", 8.14, 9.028, 10.732], ["Si", 4.099, 4.074, 10.75], ["Mo", 6.151, 2.46, 10.879], ["Si", 0.074, 2.167, 11.521], ["Si", 4.1, 7.188, 11.532], ["Si", 2.08, 8.797, 11.561], ["Mo", 6.132, 5.518, 11.572], ["Mo", 2.09, 0.552, 11.572], ["Si", 8.17, 3.875, 11.614], ["Si", 8.142, 6.956, 12.359], ["Mo", 6.128, 8.622, 12.365], ["Si", 6.152, 0.359, 12.372], ["Si", 0.093, 5.328, 12.399], ["Mo", 2.093, 3.657, 12.401], ["Si", 4.11, 2.05, 12.458], ["Si", 0.081, 8.417, 13.161], ["Si", 4.094, 5.108, 13.171], ["Si", 0.058, 0.145, 13.171], ["Mo", 2.086, 6.759, 13.17], ["Si", 6.147, 3.456, 13.179], ["Mo", 8.165, 1.79, 13.191], ["Si", 6.135, 6.558, 13.948], ["Si", 2.097, 1.595, 13.966], ["Si", 0.057, 3.241, 13.973], ["Si", 4.095, 8.202, 13.978], ["Mo", 2.075, 9.855, 13.986], ["Mo", 8.15, 4.912, 13.989], ["Si", 6.132, 9.65, 14.759], ["Si", 2.096, 4.695, 14.76], ["Mo", 8.147, 7.999, 14.767], ["Si", 0.058, 6.349, 14.787], ["Si", 6.13, 1.386, 14.788], ["Mo", 4.115, 3.046, 14.799], ["Si", 2.093, 7.791, 15.556], ["Si", 8.167, 2.836, 15.565], ["Mo", 4.108, 6.144, 15.574], ["Mo", 0.074, 1.176, 15.575], ["Si", 0.05, 9.442, 15.586], ["Si", 6.12, 4.492, 15.588], ["Si", 4.125, 0.976, 16.367], ["Si", 8.161, 5.94, 16.371], ["Mo", 0.066, 4.282, 16.373], ["Mo", 4.103, 9.236, 16.375], ["Si", 2.08, 2.624, 16.381], ["Si", 6.115, 7.585, 16.381]], "upper_crystal": {"fills_the_heights_above_A": 16.775, "vectors_A": [[4.0338, 4.9576, 0.0], [-6.0721, 4.9576, 0.0], [-0.0029, 3.0989, 0.7996]], "atoms_A": [["Mo", 2.093, 6.762, 19.574], ["Si", 4.121, 7.176, 17.965], ["Si", 6.113, 7.584, 16.385]]}}, "notes_on_the_results": {"doubts": ["Fewer than two of the independent searches ended on a form that r²SCAN puts within 0.03 J/m² of this one, so a lower one may well exist.", "In r²SCAN, PBEsol and LAK: a crystal has few channels. "]}, "run_times": ["r²SCAN relaxation of the bulk, in our DFT code (3 atoms): 53 s on 16 vCPUs (AMD EPYC).", "r²SCAN relaxation of the two strained crystals, in our DFT code (3 atoms): 30 s on one H100.", "search for the boundary's low forms, on the learned potentials PET-MAD-XS and PET-MAD, 5 runs: 5,658 to 5,696 s each on 32 vCPUs (AMD EPYC, Intel Xeon).", "anneals by molecular dynamics, and relaxations with a learned potential, and not DFT, 3 runs (234 to 246 atoms): 367 to 414 s each on one shared H100.", "r²SCAN relaxation of a form of the boundary, in our DFT code, 22 runs (225 to 246 atoms): 145 to 820 s each on 16 vCPUs (AMD EPYC, AMD EPYC 9755, Intel Xeon, Intel Xeon 6975P-C).", "r²SCAN single points of the grains' perfect crystals, in our DFT code (3 atoms): 10 s on 16 vCPUs (Intel Xeon).", "r²SCAN single point of the bicrystal, in our DFT code, 2 runs (234 to 246 atoms): 73 to 90 s each on one H100.", "r²SCAN single points of the grains' perfect crystals, in our DFT code (3 atoms): 16 s on one H100.", "PBEsol relaxation of the bulk, in our DFT code (3 atoms): 36 s on 16 vCPUs (AMD EPYC).", "PBEsol single point of the bicrystal, in our DFT code (246 atoms): 36 s on one H100.", "PBEsol single points of the grains' perfect crystals, in our DFT code (3 atoms): 26 s on 16 vCPUs (AMD EPYC).", "RPBE relaxation of the bulk, in our DFT code (3 atoms): 35 s on 16 vCPUs (AMD EPYC).", "RPBE single point of the bicrystal, in our DFT code (246 atoms): 55 s on one H100.", "RPBE single points of the grains' perfect crystals, in our DFT code (3 atoms): 94 s on 16 vCPUs (Intel Xeon).", "r²SCAN transmission in our DFT code, 2 runs (420 to 423 atoms): 284 to 309 s each on one H100.", "PBEsol transmission in our DFT code (423 atoms): 304 s on one H100.", "LAK transmission in our DFT code (423 atoms): 390 s on one H100."]}